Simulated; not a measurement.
{"formula": "Fe3Zn", "space_group": "Pm-3m", "property": "magnetic ground state among collinear orders", "method": {"name": "r²SCAN", "program": "dft", "known_error": "On metals of V to Ni other than oxides and halides in our tests, it told rightly whether a magnet has a net moment or is an antiferromagnet in 82 of 96, made strong magnets' net moments 14% too large on average, and gave moments to 13 of 22 that have no magnetic order. Its competing phases and elements may have used any of our builds. Put on one zero, their energies agreed within 0.13 meV per atom in nine of ten, but about one magnetic run in fifty ended in another state."}, "notes": ["The moments are spins alone, and a site's is that within a sphere whose radius is about 0.4 of its atom's shortest bond.", "Moments that are too large can reverse the polarisation's sign, as they do in iron.", "r²SCAN puts the magnetic metals Cr, Fe and Co too low in energy beside many of their compounds, so one that has been made can seem unstable, most of all where that element is among its competing phases.", "In our tests r²SCAN made most magnetic metals' net moments too large, a few by over half. A weak moment can be several times too large, and even a large one may not be real."], "caution": "Some of these results are doubtful; see the notes after them.", "structure": {"cell": {"a": 3.643}, "sites": [["Fe", "3c", 0, 0.5, 0.5], ["Zn", "1a", 0, 0, 0]], "relaxed_in": "r²SCAN", "starting_structure": "a calculated one from the Alexandria database"}, "values": {"magnetic_order": "ferromagnetic", "kind_of_order_is_decided_in_this_method": true, "net_moment_μB_per_formula_unit": 7.79, "magnetisation_T": 1.88, "site_moments_μB": {"Fe": 2.74, "Zn": -0.1}, "spin_polarisation_at_fermi_level_percent": -75, "list_of_orders": [{"order": "parallel spins", "energy_meV_per_magnetic_atom": 0}, {"order": "spins opposed in 1/3 of the Fe–Fe pairs at 2.58 Å and 1/3 at 3.65 Å", "energy_meV_per_magnetic_atom": 152}, {"order": "spins opposed in 1/4 of the Fe–Fe pairs at 2.58 Å and half at 3.65 Å", "energy_meV_per_magnetic_atom": 184}, {"order": "spins opposed in half of the Fe–Fe pairs at 2.58 Å and 2/3 at 3.65 Å", "energy_meV_per_magnetic_atom": 264}]}, "ground_state": {"method": "r²SCAN", "program": "dft", "energy_above_hull_meV_per_atom": 25}, "notes_on_the_results": {"notes": ["By their coarse meshes of k-points, the list's energies can be several meV off.", "The polarisation is averaged over about 0.1 eV, and is negative since it favours the minority spin.", "Another structure of this formula, one from the Materials Project in space group Cmmm, lies 15 meV per atom below the crystal.", "This is the lowest state found from eight collinear starts. The list's distances and energies, per Fe, are from rougher runs with fewer k-points, on the structure relaxed from parallel spins. With the two compared states relaxed and with the full k-points, the best other state lies 135 meV per Fe higher. The list leaves out further states, from +333 up."]}}